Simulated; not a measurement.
{"formula": "Sr(OH)2·H2O", "space_group": "Pmc2_1", "property": "lattice thermal conductivity", "of": {"temperature_K": 300}, "method": {"name": "the phonons' Boltzmann equation with three-phonon, four-phonon and isotope scattering, and wave-like tunnelling between branches, on forces from r²SCAN+rVV10", "program": "The DFT code, phono3py 4.13 and FourPhonon 1.3, with our own scripts for the force constants", "known_error": "In our tests near 300 K, some in PBEsol, crystals that were too anharmonic for this method or had imaginary modes came out at 0.3 to 4 times the measured value."}, "notes": ["The crystal is taken as perfectly ordered, and any mixing of its elements on one kind of site, as in a solid solution, would usually lower the conductivity, and greatly if their masses differ widely.", "An element's sites are numbered in the order in which the structure lists them.", "Wavevectors q are in the reciprocal axes of the conventional cell.", "The remaining notes are on the crystal's structure and ground state.", "The gap in r²SCAN+rVV10 is typically 20 to 30% too narrow, by our tests."], "caution": "Some of these results are doubtful; see the notes after them.", "structure": {"cell": {"a": 3.646, "b": 6.117, "c": 6.578}, "sites": [["Sr", "2a", 0, 0.1317, 0], ["O", "2a", 0, 0.2837, 0.3767], ["O", "2b", 0.5, 0.0632, 0.7162], ["O", "2b", 0.5, 0.4426, 0.011], ["H", "2b", 0.5, 0.2029, 0.648], ["H", "2b", 0.5, 0.4696, 0.1556], ["H", "4c", 0.2091, 0.3766, 0.4245]], "relaxed_in": "r²SCAN+rVV10", "starting_structure": "a calculated one from the Materials Project"}, "values": {"conductivity_W_per_m_K": null}, "ground_state": {"method": "r²SCAN+rVV10", "program": "dft", "energy_above_hull_meV_per_atom": 0, "magnetic_order": "none"}, "notes_on_the_results": {"notes": ["The conductivity isn't settled, since the calculation gives its phonons a mean width of 19.6% of their frequencies, counting none as over 100%, which is too wide for the method, whose limit is 8%. That width may be the method's error, since the crystal has stiff bonds, with phonons up to 3776 cm⁻¹, and where such bonds swing, as in a molecular ion, this method can overstate four-phonon scattering. Without four-phonon scattering, whose calculated rates are unsure once they are so high, the mean width would be 4.4%. The fitted force constants give no imaginary phonon.", "Much of the heat would pass by tunnelling between modes, which this method overestimates in a crystal of weakly bound layers, chains or molecules. The solution itself came to 2.00 W/(m K), as a mean over directions. That and the figures below may be far off, and count as no values. In our tests, crystals that were too anharmonic mostly came out at 0.4 to 0.9 times their measured conductivities, but CuI at 4 times. The force constants were fitted to the forces in 86 randomly displaced supercells, with Born charges found by perturbation theory with r²SCAN.", "By direction, the solution came to 2.33 W/(m K) along a, 1.50 along b and 2.18 along c. The lowest isn't settled, since much of it is tunnelling between modes, which this method overestimates across weakly bound layers or chains.", "The heat capacity is 2.56 MJ/(m³ K). In displacements as large as classical thermal motion's, the cubic forces are 22% of the harmonic ones. The strongest bonds set that figure, which says little of a loosely held atom. Over all the modes, most of which carry little heat, the phonons' widths are on average 19.6% of their frequencies, and would be 4.4% without four-phonon scattering. Four-phonon collisions make 41% of the scattering of those that carry the heat.", "Half of the heat is carried by phonons below 61 cm⁻¹, and nine tenths below 174, in a spectrum that reaches 3776 and whose widest gap runs from 1763 to 2876. Half is carried by free paths of over 5.2 nm, in modes that hold 1.1% of the heat capacity. Half is carried by phonons that are faster than 2.4 km/s, and half by those that live longer than 1.9 ps. These medians follow whichever modes still carry the heat, so more scattering can raise them.", "By frequency, in steps of 50 cm⁻¹ from zero, the shares of the heat are 32, 40, 15, 5, 3 and 3%, with 3% above 300. By branch, counted from the lowest at each wavevector, the first 6 carry 15, 29, 30, 4, 6 and 2%, and the other 42 together 14%.", "These are the 8 modes with the largest shares of the heat on this mesh of 539 wavevectors, each with its number of equivalent wavevectors, its frequency, speed and lifetime, and their joint share: branch 3 at q = (1/11, 0, 0), ×2, 51 cm⁻¹, 6.0 km/s, 10 ps, 7.7%; branch 3 at q = (0, 0, 1/7), ×2, 33 cm⁻¹, 4.3 km/s, 9.9 ps, 3.1%; branch 2 at q = (1/11, 1/7, 0), ×4, 33 cm⁻¹, 2.7 km/s, 12 ps, 2.8%; branch 2 at q = (0, 1/7, 0), ×2, 24 cm⁻¹, 3.0 km/s, 16 ps, 2.7%; branch 3 at q = (1/11, 1/7, 1/7), ×8, 68 cm⁻¹, 4.7 km/s, 1.9 ps, 2.5%; branch 2 at q = (1/11, 0, 1/7), ×4, 31 cm⁻¹, 2.6 km/s, 10.0 ps, 2.2%; branch 3 at q = (1/11, 1/7, 0), ×4, 62 cm⁻¹, 5.3 km/s, 2.3 ps, 2.1%; branch 2 at q = (1/11, 1/7, 1/7), ×8, 38 cm⁻¹, 2.5 km/s, 5.7 ps, 2.1%. The modes nearest Γ also stand for the longer waves that the mesh misses, so their shares, and those of the lowest frequencies, depend on the mesh. The four-phonon rates are sampled at random, so the lifetime and share of a mode that is scattered mostly that way can be far off.", "It would be 51% higher without four-phonon scattering, the same with one isotope of each element, and the same by relaxation times. Tunnelling between modes gives 49% of it, or 0.97 W/(m K), which is left out of the shares of the heat above. Our own correction for the longest sound waves, which phono3py's mesh samples poorly, gives 8% of the conductivity. In grains of 100 nm, whose walls scatter every phonon, it is 1.87 W/(m K), or 94% as much. Of the heat in those grains, tunnelling aside, half is carried below 68 cm⁻¹ and nine tenths below 198, and the lowest three branches carry 71%. Tunnelling isn't calculated again for the mean values without four-phonon scattering, with one isotope of each element and in grains, but is held at 0.97 W/(m K).", "By the fitted force constants, the lowest optical mode at Γ is 99 cm⁻¹, moving the atoms mostly along a, with 90% of its kinetic energy on Sr; and the lowest mode of the waves that double the cell, at q = (0, 1/2, 0), is 41 cm⁻¹, moving the atoms mostly along c, with 70% of its kinetic energy on Sr and 28% on O (12% on O2).", "At 300 K its phonons are strongly damped. Heat then also shifts their frequencies, which is left out, and can change the value by a third or more. The widths and the four-phonon share may be too high, and the conductivity too low, since the crystal has stiff bonds, with phonons up to 3776 cm⁻¹, and where such bonds swing, as in a molecular ion, this method can overstate four-phonon scattering. Hydrogen's zero-point motion is large, and its effect on the force constants is left out. In our test, r²SCAN gave LiH 1.5 times its measured conductivity, and NaH 3 times a pressed pellet's.", "A separate calculation of its harmonic spectrum, by frozen waves, found no imaginary mode at its own wavevectors.", "The remaining notes are on the crystal's structure and ground state.", "Learned potentials relaxed some other structures of this formula and put them higher, and DFT didn't calculate them, so one may still be lower."]}, "run_times": {"this_property": ["Drawing of randomly displaced supercells: 2 s on 4 vCPUs (AMD EPYC).", "r²SCAN+rVV10 single point, 18 runs: from 10 s to 13 s (both of those: 48 atoms, 2×2×2 k-mesh) on 4 vCPUs (AMD EPYC), summing to 3.5 min.", "r²SCAN+rVV10 single point, 72 runs: from 6 s (80 atoms, 4 k-points) to 16 s (80 atoms, 8 k-points) on 16 vCPUs (AMD EPYC), summing to 11 min.", "r²SCAN DFPT permittivity and Born charges with their ground state (16 atoms, 60 k-points, further k-points of its own for the field's response): 9 s on 16 vCPUs (AMD EPYC).", "phono3py and FourPhonon, phonon Boltzmann transport with three-phonon scattering and randomly sampled four-phonon processes, after a fit of force constants to given forces (16 atoms, 539 three-phonon q-points): 3.7 min on 16 vCPUs (AMD EPYC).", "Together these used 4.2 vCPU-hours."]}}